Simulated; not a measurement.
{"formula": "Au14InSb", "space_group": "Amm2", "property": "Bader charges", "method": {"name": "r²SCAN, with Bader's analysis of the density", "program": "our DFT code", "known_error": "In our tests on over 100 crystals, our DFT code's and VASP's mean charges of an element differed by 0.01 e in the median, and by about 0.3 e at most, in perchlorates, where our DFT code's match a calculation with all the electrons."}, "notes": ["Sites are numbered by element in the order of the structure's list, and are given only where an element's atoms differ by 0.05 e or more.", "A Bader charge is not an oxidation state: in a salt it's usually smaller, and in an alloy it also counts how the atoms share the space.", "Our own script averages the atoms' charges, and gives any maximum of the density on a bond between two like atoms of a non-metal or metalloid to those atoms.", "Electrons between the atoms, as in an electride, count as an atom's unless the density has a maximum there.", "The values leave out spin–orbit coupling."], "values": {"mean_charges_e": {"Au": -0.1, "In": 0.87, "Sb": 0.57}, "charges_of_unlike_sites_e": {"Au1": 0.0, "Au2": -0.02, "Au3": -0.05, "Au4": -0.1, "Au5": -0.01, "Au6": -0.3, "Au7": -0.13}, "mean_basin_volumes_Å3": {"Au": 18.5, "In": 15.6, "Sb": 19.1}}, "structure": {"cell": {"a": 9.407, "b": 6.527, "c": 9.569}, "sites": [["Au", "2a", 0, 0, -0.0117], ["Au", "2a", 0, 0, 0.5], ["Au", "4c", 0.2405, 0, 0.6887], ["Au", "4c", 0.2538, 0, 0.1847], ["Au", "4d", 0, 0.2355, 0.2424], ["Au", "4e", 0.5, 0.2372, 0.7623], ["Au", "8f", 0.2429, 0.2495, 0.9357], ["In", "2b", 0.5, 0, 1.0134], ["Sb", "2b", 0.5, 0, 0.5031]], "relaxed_in": "r²SCAN", "starting_structure": "a calculated one from the Alexandria database"}, "ground_state": {"method": "r²SCAN", "program": "our DFT code", "energy_above_hull_meV_per_atom": 61, "magnetic_order": "none"}, "run_times": {"this_property": ["Our DFT code, r²SCAN single point with Bader charges (16 atoms, 864 k-points): 1.8 min on 16 vCPUs (Intel Xeon)."]}}